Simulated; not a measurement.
{"formula": "BaSrYBiO6", "space_group": "F-43m", "property": "refractive index and optical absorption", "method": {"name": "r²SCAN by independent particles, moved to HSE06's gap, without excitons, local fields, phonons or spin–orbit coupling", "program": "dft", "known_error": "In our tests on 54 crystals with direct gaps over 1.2 eV, it missed the refractive index measured below the gap by 3% on average, while Abbe numbers were about a quarter too high, and absorption near the edge was often only half the measured."}, "notes": ["If p, d or f levels of Bi form a band edge, spin–orbit coupling mixes them, which can brighten a weak or forbidden transition, though not one that parity forbids.", "The onsets share the error of HSE06's gap. In our tests on 150 semiconductors to which it gave 1 to 4 eV, HSE06 missed the measured gap by 0.3 eV on average, and was up to about 1 eV too narrow in ionic ones.", "The remaining notes are on the crystal's structure and ground state.", "The gap in r²SCAN is typically 20 to 30% too narrow, by our tests."], "structure": {"cell": {"a": 8.548}, "sites": [["Ba", "4a", 0, 0, 0], ["Sr", "4b", 0.5, 0.5, 0.5], ["Y", "4c", 0.25, 0.25, 0.25], ["Bi", "4d", 0.75, 0.75, 0.75], ["O", "24g", 0.507, 0.25, 0.25]], "relaxed_in": "r²SCAN", "starting_structure": "a calculated one from the Materials Project"}, "values": {"refractive_index_at_long_wavelengths": 1.97, "electronic_permittivity": 3.9, "refractive_index_at_589_nm": 2.02, "abbe_number": 30, "onset_of_direct_absorption_at_1_per_μm_eV": 4.59, "onset_above_band_gap_eV": 0.62, "onset_of_direct_absorption_at_10_per_μm_eV": 4.85, "direct_absorption_at_589_nm_per_μm": 0, "efficiency_of_an_ideal_solar_cell_0.5_μm_thick_by_direct_absorption_percent": 0.0}, "ground_state": {"method": "r²SCAN", "program": "dft", "energy_above_hull_meV_per_atom": 52, "magnetic_order": "none"}, "notes_on_the_results": {"notes": ["Every transition is moved up by 0.99 eV, which makes the least direct gap 3.97 eV, as in HSE06. That is also its band gap.", "The transition across r²SCAN's least direct gap, at Γ, is forbidden or nearly so: its Kane energy 2|p|²/m is under 0.01 eV. The first transition at that point whose mean Kane energy is 1 eV or more lies 0.62 eV higher.", "Direct absorption that is under 1 per μm, but can still matter in a thick piece, begins at the least direct gap of 3.97 eV.", "Up to 11 eV, the mean ε₂, smoothed by 0.1 eV, has peaks of 4.5 at 5.2 eV and 7.6 at 7.9 eV.", "The remaining notes are on the crystal's structure and ground state.", "Another structure of this formula, one from the Materials Project in space group P222, lies 34 meV per atom below the crystal."]}, "run_times": {"this_property": ["HSE06 single point (10 atoms, 4×4×4 k-mesh): 16 s on 16 vCPUs (AMD EPYC).", "r²SCAN single point with independent-particle optics (10 atoms, 5×5×5 k-mesh, 89 bands, k·p interpolation between the k-points): 27 s on 4 vCPUs (AMD EPYC).", "r²SCAN single point with independent-particle optics (10 atoms, 5×5×5 k-mesh, 1 k-point for the optics, 32 empty bands): 8 s on 4 vCPUs (AMD EPYC).", "Together these used 6.6 vCPU-minutes."]}}